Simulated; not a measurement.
{"step": "SiH3CH3* → CH3* + SiH3*", "covered_by": "CO*, 12 in the cell, or 9.6 a nm²", "face": "tetragonal WSi₂(112)", "about": "Part of a network of reactions for the thermal atomic layer deposition of WSi2 on itself. The slab was cut from the crystal at rev-vdW-DF2's lattice (a = 3.226, c = 7.858 Å), and is 8.4 Å thick, with its lowest 57% of atoms held and Si outermost. In rev-vdW-DF2 it had the lowest surface energy of 19 endings of 9 low-index faces that aren't polar, each in its smallest cell, at chemical potentials midway between those of the film's equilibria with its two neighbouring solids. In rev-vdW-DF2's tests of this slab with Cl, CO and an adatom, a finer k-mesh than the energies' moved an energy of adsorption by up to 0.005 eV (0.3%), a wider cell (where the site was the same) by 0.04 eV (2.4%), and more held layers by 0.09 eV (5.5%), where the percentages are of those energies' mean size. Its outer atoms shift off their symmetric places, in patterns that lie within 0.02 eV a cell of one another. The film is taken to be this form of the crystal, though it may grow in another, or be amorphous.", "method": "Plane-wave PAW DFT in our DFT code. rev-vdW-DF2 made the structures and vibrations, from starts that learned potentials proposed, and r²SCAN+rVV10, optB88-vdW and RPBE are single points on those structures. optB88-vdW is close kin to rev-vdW-DF2, so their agreement shows little. RPBE has no dispersion, so it binds large fragments too weakly, to the slab and to each other. A star marks what is adsorbed. Energies are electronic, with no zero-point energy unless they say so. PET-MAD ran with D3 dispersion. The slab is W24Si60, with its lowest 48 atoms held, in a cell of 1.24 nm² by 30 Å, with a dipole correction. Its k-mesh is 2×2 shifted for structures and 3×3 for energies, which are extrapolated from a Gaussian smearing of 0.2 eV. Each energy had a search for lower electronic states. rev-vdW-DF2's also tested for a magnet, and the other methods have spin only where it found one. In a bond or a structure the slab's atoms are marked (s) and the layer's (l), and z is from the slab's highest atom under the layer alone. Atoms count as bonded within 1.22 times the sum of their covalent radii plus 0.1 Å, and hollows of different stacking aren't told apart. Wavenumbers are with the slab held still, so by the reduced mass the stretch of a bond to one of its atoms is too low, by up to about half where that atom is much the lighter. The layer is held still too, so the stretch of a heavy atom's bond to one of its light atoms can be several times too low. The layer's copies are spectators, and whatever the equation names is added to them. Every structure has that same count, which stay whole on the slab but are arranged anew, and its energy is taken against the layer alone, as its own search arranged it, which needn't be the lowest way. What is added can squeeze the spectators into the rest of a small cell, which can cost more than on a wide face at this coverage. Only a metal atom that is added, bare or in a complex, may bond to spectators, and not if one of its ligands is their like. Any other bond to one counts as another species, and so as another step. Whether such a layer would form, or last at a process's temperature, isn't tested here. Each reactant and product is at its lowest found, in a cell of its own with the whole layer. But SiH3CH3* was sought by landing the free molecule, so a lower form may lie behind a barrier. A path may pass through such a form, and the values still count from the given one.", "the_layer_alone_in_rev-vdW-DF2": {"copies_by_their_bonds": {"C to 2 Si": 5, "C to 1 W": 3, "C to 1 Si and 1 W": 3, "C to 1 Si": 1}, "it_rebuilds_the_face": "It moves atoms of the slab by up to about 1.7 Å."}, "search": "The learned potential PET-MAD began 18 scans and 40 guesses with the bonds half made, tried tops in 96 further arrangements of the spectators, and refined the lowest.", "known_errors": ["Against 15 barriers of small molecules on Ru, Rh, Ir and NiAl, derived from measurements (three are those of functionals that match molecular beams, one of them RPBE), the mean absolute error was 0.41 eV (46% of the mean size) in rev-vdW-DF2, 0.50 (55%) in r²SCAN+rVV10, 0.35 (39%) in optB88-vdW and 0.16 (18%) in RPBE. On average rev-vdW-DF2 put the 7 from the gas 0.56 eV (77%) too low, the 5 splittings on the surface 0.29 eV (31%) too low and the 3 recombinations 0.28 eV (22%) too high. In rev-vdW-DF2, 29 differences between them of over 0.2 eV (0.87 on average) were 58% off, and 86% had the right sign. So rev-vdW-DF2 missed our pass mark (0.2 eV and 25%, with differences under 50% off and 85% right in sign). RPBE met it. Trends between faces are barely tested. No measured case had a halogen, a precursor or a large ligand, or was on Mo or a silicide.", "That check is of clean faces. Among spectators only two values were checked, water's binding among O on Ru and CO's barrier to burning among O on Rh (with 0.44 of a layer, against the measured 0.5), and the mean absolute error was 0.18 eV (20% of the mean size) in rev-vdW-DF2, 0.33 (37%) in r²SCAN+rVV10, 0.18 (21%) in optB88-vdW and 0.27 (30%) in RPBE. These are too few for a pass.", "A lower arrangement may exist. A fragment that is no step's reactant has seldom had such a start.", "Of 161 random states and tops on covered faces, a search twice as long from another seed found one lower by over 0.1 eV for 29 (18%), by 1.12 eV at most, and only a higher one for 25. It found one for 1 of the 2 that had none.", "In 14 random cases with no spin in the narrower cells, VASP's r²SCAN+rVV10 gave the saddles' heights over their two ends within 0.008 eV of this program's on average (1.0% of their mean size), and 0.04 eV at worst."], "outcome": "Its barrier is unknown, which doesn't show that the step is slow. At the top that was found, a spectator had reacted or been pushed off, or an atom of the slab had left its site. That may mean that the layer leaves it no room or reacts with it, or only that the search failed.", "reaction_energy_eV": {"clean": {"rev-vdW-DF2": -1.2, "r²SCAN+rVV10": -1.36, "optB88-vdW": -1.17, "RPBE": -1.19}}, "doubts": ["Some of these results are doubtful; see the notes after them."], "notes_on_the_results": {"doubts": ["SiH3CH3*, with the layer, moves an atom of the slab by about 1.63 Å, so it doesn't simply lie on the face as that was cut.", "CH3*, with the layer, moves an atom of the slab by about 2.18 Å, so it doesn't simply lie on the face as that was cut.", "SiH3*, with the layer, moves an atom of the slab by about 1.64 Å, so it doesn't simply lie on the face as that was cut.", "In rev-vdW-DF2 1 of 4 starts of SiH3* didn't stay as they were. The lowest of those moved an atom of the surface by 2.3 Å, 0.64 eV below the given state, which may be short-lived.", "In rev-vdW-DF2 2 of 3 starts of SiH3* on the clean face didn't stay as they were. The lowest of those became SiH2* + H*, 0.44 eV below the given state, which may be short-lived.", "The layer itself may not last. In rev-vdW-DF2 a structure of it in which one of the slab's atoms left its site lay 1.03 eV lower, and was set aside."]}, "run_times": ["a search for a fragment's layers with the learned potential PET-MAD (140 atoms): 8,206 s on 16 vCPUs (AMD EPYC).", "anneals by molecular dynamics, and relaxations with a learned potential, and not DFT (108 atoms): 87 s on one shared H100.", "relaxations with a learned potential, and not DFT (108 atoms): 2 s on one shared H100.", "rev-vdW-DF2 relaxation of a slab in our DFT code, 4 runs (108 atoms): 245 to 382 s each on 16 vCPUs (AMD EPYC).", "rev-vdW-DF2 single point on a slab in our DFT code, with a search for lower electronic states, 4 runs (108 to 116 atoms): 23 to 445 s each on 16 vCPUs (AMD EPYC, Intel Xeon).", "a search for a fragment's poses with the learned potential PET-MAD (92 atoms): 195 s on 16 vCPUs (AMD EPYC).", "a search for a step's saddles with the learned potential PET-MAD, 2 runs (92 to 116 atoms): 1,506 to 2,807 s each on 16 vCPUs (AMD EPYC).", "a search for a fragment's poses among spectators with the learned potential PET-MAD (116 atoms): 898 s on 16 vCPUs (Intel Xeon).", "rev-vdW-DF2 search for a saddle and its ends in our DFT code, with the learned potential PET-MAD choosing the steps (116 atoms): 4,878 s on 16 vCPUs (Intel Xeon).", "r²SCAN+rVV10 single point on a slab in our DFT code, with a search for lower electronic states, 2 runs (108 to 116 atoms): 238 to 241 s each on 16 vCPUs (Intel Xeon).", "optB88-vdW single point on a slab in our DFT code, with a search for lower electronic states, 2 runs (108 to 116 atoms): 69 to 77 s each on 16 vCPUs (Intel Xeon).", "RPBE single point on a slab in our DFT code, with a search for lower electronic states, 2 runs (108 to 116 atoms): 48 to 67 s each on 16 vCPUs (AMD EPYC, Intel Xeon).", "rev-vdW-DF2 force constants of an adsorbate by finite differences in our DFT code, 2 runs (116 atoms): 538 to 656 s each on 16 vCPUs (Intel Xeon)."]}